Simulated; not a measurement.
{"formula": "AgPtO3", "space_group": "R-3", "property": "Bader charges", "method": {"name": "r²SCAN, with Bader's analysis of the density", "program": "our DFT code", "known_error": "In our tests on over 100 crystals, our DFT code's and VASP's mean charges of an element differed by 0.01 e in the median, and by about 0.3 e at most, in perchlorates, where our DFT code's match a calculation with all the electrons."}, "notes": ["A Bader charge is not an oxidation state: in a salt it's usually smaller, and in an alloy it also counts how the atoms share the space.", "Our own script averages the atoms' charges, and gives any maximum of the density on a bond between two like atoms of a non-metal or metalloid to those atoms.", "Electrons between the atoms, as in an electride, count as an atom's unless the density has a maximum there.", "The values leave out spin–orbit coupling."], "caution": "The crystal's structure or ground state is in some doubt; see the notes after the results.", "structure": {"cell": {"a": 5.294, "c": 15.619}, "sites": [["Ag", "6c", 0, 0, 0.1365], ["Pt", "6c", 0, 0, 0.3364], ["O", "18f", 0.0091, 0.3793, 0.9296]], "relaxed_in": "r²SCAN", "starting_structure": "a calculated one, made by putting other elements into a structure from the Materials Project or the Crystallography Open Database and relaxing it with the learned potential PET-OMat"}, "values": {"mean_charges_e": {"Ag": 0.89, "Pt": 1.72, "O": -0.87}, "mean_basin_volumes_Å3": {"Ag": 16.4, "Pt": 12.2, "O": 11.5}}, "ground_state": {"method": "r²SCAN", "program": "our DFT code", "energy_above_hull_meV_per_atom": 64, "magnetic_order": "none"}, "notes_on_the_results": {"notes": ["The remaining notes are on the crystal's structure and ground state.", "The crystal lies 64 meV per atom above another structure of this formula, one from our own calculations in space group Cmmm."]}, "run_times": {"this_property": ["Our DFT code, r²SCAN single point with Bader charges (10 atoms, 800 k-points): 8 s on 16 vCPUs (AMD EPYC)."]}}